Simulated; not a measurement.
{"formula": "MnNi2AgN", "space_group": "P4/mmm", "property": "electric field gradients and quadrupole couplings", "method": {"name": "r²SCAN", "program": "our DFT code", "known_error": "In our tests on 74 crystals, none a known magnet or with a U, 83 quadrupole couplings lay typically 10% from the measured ones, but small ones can be far off, and in four salts with nearly degenerate d orbitals Fe's Mössbauer splittings were mostly 1.6 to 3 times too large."}, "notes": ["The gradients are for atoms at rest. Vzz is the tensor's principal value of largest size. A coupling is the size of eQVzz/h, for the isotope's tabulated quadrupole moment Q (Stone, IAEA, INDC(NDS)-0833, 2021).", "The gradient at Ni is less sure than the known error says. In our repeats of gradients over 0.3 × 10²¹ V/m² that passed our other checks, our DFT code's and VASP's sizes differed by over a quarter at 17 of 48 sites of Ni and 12 of 44 of Ir, against 4% of all others.", "The gradients are those of the magnetic state, whose order, uneven filling of the orbitals or slight distortion can give a site a gradient or an asymmetry that the structure's symmetry forbids. Where it makes a site's atoms differ, the largest is given. An NQR line leaves out the hyperfine field of that order, which would split it.", "The remaining notes are on the crystal's structure and ground state.", "r²SCAN can give a metal moments that are too large, or that the real one lacks, and can choose the wrong order."], "caution": "Some of these results are doubtful; see the notes after them.", "structure": {"cell": {"a": 3.849, "c": 3.894}, "sites": [["Mn", "1a", 0, 0, 0], ["Ni", "2e", 0, 0.5, 0.5], ["Ag", "1c", 0.5, 0.5, 0], ["N", "1b", 0, 0, 0.5]], "relaxed_in": "r²SCAN", "starting_structure": "a calculated one from the Alexandria database"}, "values": {"sites": {"Mn": {"Vzz_1e21_V_per_m2": -10.4, "asymmetry": 0.0, "Vzz_axis": "along c (towards a neighbouring N)", "isotope": "55Mn", "quadrupole_coupling_size_MHz": 83.3, "highest_NQR_line_MHz": 25.0}, "Ni": {"Vzz_1e21_V_per_m2": 3.3, "asymmetry": 0.95, "isotope": "61Ni", "quadrupole_coupling_size_MHz": 12.9, "highest_NQR_line_MHz": 7.38}, "Ag": {"Vzz_1e21_V_per_m2": -3.54, "asymmetry": 0.0}, "N": {"Vzz_1e21_V_per_m2": -2.29, "asymmetry": 0.0, "isotope": "14N", "quadrupole_coupling_size_MHz": 1.13, "highest_NQR_line_MHz": 0.85}}}, "ground_state": {"method": "r²SCAN", "program": "our DFT code", "energy_above_hull_meV_per_atom": 74, "magnetic_order": "antiferromagnetic"}, "notes_on_the_results": {"notes": ["By Löwdin's projections, Mn's d orbitals hold 5.52 electrons, and dxy + dx²−y² − (dxz + dyz)/2 − dz² is −0.02, with z along the axis of Vzz. These counts move charge from anions to cations, so they compare only between sites with like neighbours, and to about 0.03 electron. A positive imbalance makes Vzz more positive, but uneven p orbitals, which aren't counted, often outweigh it.", "At Ni, Ag and N, a coarser mesh of k-points may change the gradient by up to a quarter, or by 0.04 × 10²¹ V/m² where it is small.", "Where the asymmetry is near 1, Vzz's sign and axis say little."]}, "run_times": {"this_property": ["Our DFT code, r²SCAN single point with electric field gradients, 2 runs (10 atoms, spin-polarised): 20 s (1,568 k-points) and 36 s (3,388 k-points) on 16 vCPUs (AMD EPYC).", "Our DFT code, r²SCAN single point (10 atoms, 784 k-points, spin-polarised): 51 s on 4 vCPUs (AMD EPYC).", "Together these used 18 vCPU-minutes."]}}